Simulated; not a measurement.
{"step": "SiH3CH3* → CH3* + SiH3*", "covered_by": "Cl*, 8 in the cell, or 6.9 a nm²", "face": "NiSi(111)", "about": "Part of a network of reactions for the thermal atomic layer deposition of NiSi on itself. The slab was cut from the crystal at rev-vdW-DF2's lattice (a = 5.156, b = 3.364, c = 5.600 Å), and is 8.2 Å thick, with its lowest 57% of atoms held and Ni and Si outermost. In rev-vdW-DF2 it had the lowest surface energy, by only 1 to 3%, of 39 endings of 9 low-index faces that aren't polar, each in its smallest cell, at chemical potentials midway between those of the film's equilibria with its two neighbouring solids. In rev-vdW-DF2's tests of this slab with Cl, CO and an adatom, a finer k-mesh than the energies' moved an energy of adsorption by up to 0.01 eV (0.8%), a wider cell (where the site was the same) by 0.009 eV (0.7%), and more held layers by 0.03 eV (2.3%), where the percentages are of those energies' mean size.", "method": "Plane-wave PAW DFT in our DFT code. rev-vdW-DF2 made the structures and vibrations, from starts that learned potentials proposed, and r²SCAN+rVV10, optB88-vdW and RPBE are single points on those structures. optB88-vdW is close kin to rev-vdW-DF2, so their agreement shows little. RPBE has no dispersion, so it binds large fragments too weakly, to the slab and to each other. A star marks what is adsorbed. Energies are electronic, with no zero-point energy unless they say so. PET-MAD ran with D3 dispersion. The slab is Ni42Si48, with its lowest 51 atoms held, in a cell of 1.16 nm² by 25 Å, with a dipole correction. Its k-mesh is 2×2 shifted for structures and 3×3 shifted for energies, which are extrapolated from a Gaussian smearing of 0.2 eV. Each energy had a search for lower electronic states. rev-vdW-DF2's also tested for a magnet, and the other methods have spin only where it found one. In a bond or a structure the slab's atoms are marked (s) and the layer's (l), and z is from the slab's highest atom under the layer alone. Atoms count as bonded within 1.22 times the sum of their covalent radii plus 0.1 Å, and hollows of different stacking aren't told apart. Wavenumbers are with the slab held still, so by the reduced mass the stretch of a bond to one of its atoms is too low, by up to about half where that atom is much the lighter. The layer is held still too, so the stretch of a heavy atom's bond to one of its light atoms can be several times too low. The layer's copies are spectators, and whatever the equation names is added to them. Every structure has that same count, which stay whole on the slab but are arranged anew, and its energy is taken against the layer alone, as its own search arranged it, which needn't be the lowest way. What is added can squeeze the spectators into the rest of a small cell, which can cost more than on a wide face at this coverage. Only a metal atom that is added, bare or in a complex, may bond to spectators, and not if one of its ligands is their like. Any other bond to one counts as another species, and so as another step. Whether such a layer would form, or last at a process's temperature, isn't tested here. Each reactant and product is at its lowest found, in a cell of its own with the whole layer. But SiH3CH3* was sought by landing the free molecule, so a lower form may lie behind a barrier. A path may pass through such a form, and the values still count from the given one.", "the_layer_alone_in_rev-vdW-DF2": {"copies_by_their_bonds": {"Cl to 1 Si": 6, "Cl to 1 Ni and 1 Si": 2}}, "search": "The learned potential PET-MAD began 18 scans and 40 guesses with the bonds half made, tried tops in 112 further arrangements of the spectators, and refined the lowest. A further search put DFT's top on the clean face among the spectators. DFT tried only the lowest few paths, and a lower one may exist. Moves between sites, of the spectators too, are taken to be faster than the step.", "known_errors": ["Against 15 barriers of small molecules on Ru, Rh, Ir and NiAl, derived from measurements (three are those of functionals that match molecular beams, one of them RPBE), the mean absolute error was 0.41 eV (46% of the mean size) in rev-vdW-DF2, 0.50 (55%) in r²SCAN+rVV10, 0.35 (39%) in optB88-vdW and 0.16 (18%) in RPBE. On average rev-vdW-DF2 put the 7 from the gas 0.56 eV (77%) too low, the 5 splittings on the surface 0.29 eV (31%) too low and the 3 recombinations 0.28 eV (22%) too high. In rev-vdW-DF2, 29 differences between them of over 0.2 eV (0.87 on average) were 58% off, and 86% had the right sign. So rev-vdW-DF2 missed our pass mark (0.2 eV and 25%, with differences under 50% off and 85% right in sign). RPBE met it. Trends between faces are barely tested. No measured case had a halogen, a precursor or a large ligand, or was on Mo or a silicide.", "That check is of clean faces. Among spectators only two values were checked, water's binding among O on Ru and CO's barrier to burning among O on Rh (with 0.44 of a layer, against the measured 0.5), and the mean absolute error was 0.18 eV (20% of the mean size) in rev-vdW-DF2, 0.33 (37%) in r²SCAN+rVV10, 0.18 (21%) in optB88-vdW and 0.27 (30%) in RPBE. These are too few for a pass.", "A lower arrangement may exist. A fragment that is no step's reactant has seldom had such a start.", "Of 161 random states and tops on covered faces, a search twice as long from another seed found one lower by over 0.1 eV for 29 (18%), by 1.12 eV at most, and only a higher one for 25. It found one for 1 of the 2 that had none.", "In 14 random cases with no spin in the narrower cells, VASP's r²SCAN+rVV10 gave the saddles' heights over their two ends within 0.008 eV of this program's on average (1.0% of their mean size), and 0.04 eV at worst."], "outcome": "The top is a saddle that was converged on DFT's forces, with a negative curvature along its mode. DFT relaxations from its two sides gave the structures before and after it. Those could stop at 0.05 eV/Å, so either may be a shelf and no true minimum.", "top_above_the_reactants_eV": {"covered": {"rev-vdW-DF2": 2.0, "r²SCAN+rVV10": 2.17, "optB88-vdW": 2.13, "RPBE": 2.43, "range": "0.43 eV, 20% of their mean size (0.17 eV without RPBE)"}, "clean": {"r²SCAN+rVV10": 1.28, "optB88-vdW": 1.41, "RPBE": 1.51}}, "top_above_the_free_molecule_eV": {"covered": {"rev-vdW-DF2": 1.58, "r²SCAN+rVV10": 1.67, "optB88-vdW": 1.68, "RPBE": 2.96, "range": "1.38 eV, 70% of their mean size (0.10 eV without RPBE)", "signs": "agree"}, "clean": {"r²SCAN+rVV10": 0.86, "optB88-vdW": 0.99, "RPBE": 1.66}}, "top_above_the_products_eV": {"covered": {"rev-vdW-DF2": 2.03, "r²SCAN+rVV10": 2.33, "optB88-vdW": 2.09, "RPBE": 2.2, "range": "0.30 eV, 14% of their mean size (0.30 eV without RPBE)"}, "clean": {"r²SCAN+rVV10": 2.67, "optB88-vdW": 2.61, "RPBE": 2.65}}, "reaction_energy_eV": {"covered": {"rev-vdW-DF2": -0.04, "r²SCAN+rVV10": -0.17, "optB88-vdW": 0.03, "RPBE": 0.23, "range": "0.40 eV, 340% of their mean size (0.20 eV without RPBE)", "signs": "differ, but only by RPBE's"}, "clean": {"rev-vdW-DF2": -1.2, "r²SCAN+rVV10": -1.39, "optB88-vdW": -1.2, "RPBE": -1.14}}, "rise_of_the_top_from_the_clean_face_eV": {"r²SCAN+rVV10": 0.81, "optB88-vdW": 0.69, "RPBE": 1.3, "signs": "agree"}, "rates": {"about": "By transition-state theory, at kT/h over the highest in free energy of the top and the two sides, with no tunnelling, diffusion or count of equivalent paths. Where two fragments meet, a constant is per site, and is to be multiplied by both coverages. The adsorbate's atoms vibrate harmonically on a rigid slab, with imaginary modes and those under 50 cm⁻¹ raised to that, which understates the entropy of what is loosely bound. They leave out the layer's own vibrations and the entropy of its arrangements.", "°C": [200, 300, 400], "forward": {"rev-vdW-DF2_zero_point_change_to_the_top_eV": -0.02, "rev-vdW-DF2_prefactor_over_the_top_at_300_°C_per_s": "1.8e+11", "log10_rate_constant_per_s": {"rev-vdW-DF2": [-9.7, -6.1, -3.5], "r²SCAN+rVV10": [-11.6, -7.6, -4.8], "optB88-vdW": [-11.1, -7.2, -4.5], "RPBE": [-14.4, -9.9, -6.8], "range": [4.7, 3.8, 3.3], "range_without_RPBE": [1.9, 1.5, 1.3]}}, "backward": {"rev-vdW-DF2_zero_point_change_to_the_top_eV": -0.01, "rev-vdW-DF2_prefactor_over_the_top_at_300_°C_per_s": "1.3e+12", "log10_rate_constant_per_s": {"rev-vdW-DF2": [-9.4, -5.7, -3.0], "r²SCAN+rVV10": [-12.6, -8.3, -5.3], "optB88-vdW": [-10.1, -6.2, -3.5], "RPBE": [-11.2, -7.2, -4.3], "range": [3.2, 2.6, 2.3], "range_without_RPBE": [3.2, 2.6, 2.3]}}, "from_the_gas": {"about": "Of an ideal gas that is trapped at every collision, and then either leaves or takes this step, on 15 sites a nm². It assumes a free way to where the path begins, which may be a ready hole in the layer, so the real chance may be orders of magnitude lower.", "collisions_per_site_and_s_at_10_Pa": [12000.0, 11000.0, 10000.0], "log10_chance_per_collision_if_the_way_in_is_free": {"rev-vdW-DF2": [-22.3, -19.2, -17.0], "r²SCAN+rVV10": [-23.3, -20.0, -17.7], "optB88-vdW": [-23.4, -20.1, -17.8], "RPBE": [-37.1, -31.4, -27.4], "range": [14.8, 12.2, 10.4], "range_without_RPBE": [1.1, 0.9, 0.8]}}}, "in_rev-vdW-DF2": {"apart": {"SiH3CH3*": "Si to 1 Ni; H to 1 Ni", "CH3*": "C to 1 Si", "SiH3*": "Si to 1 Ni and 1 Si; H to 1 Ni"}, "along_the_path": {"before": {"eV_against_the_top_on_the_structures_mesh": -1.19, "parting_C1–Si5_Å": 1.86, "bonded": "H to 1 Ni"}, "top": {"eV_against_the_top_on_the_structures_mesh": 0.0, "parting_C1–Si5_Å": 2.45, "bonded": "C to 1 Si; Si to 1 Ni and 1 Si; H to 1 Ni"}, "after": {"eV_against_the_top_on_the_structures_mesh": -0.16, "parting_C1–Si5_Å": 3.17, "bonded": "C to 1 Si; Si to 2 Ni and 2 Si; H to 1 Ni"}}, "at_the_top": {"bonds_to_the_slab_Å": {"C1–Si(s)": [2.01], "Si5–Ni(s)": [2.24], "Si5–Si(s)": [2.54], "H6–Ni(s)": [1.6]}, "own_bonds_Å": {"C1–H2": 1.1, "C1–H3": 1.1, "C1–H4": 1.1, "Si5–H6": 1.66, "Si5–H7": 1.48, "Si5–H8": 1.48}, "bader_charge_e": -0.2, "bader_charges_e": {"C1": -0.7, "H2": 0.05, "H3": 0.08, "H4": 0.03, "Si5": 2.03, "H6": -0.44, "H7": -0.62, "H8": -0.62}, "work_function_eV": {"the_layer_alone": 5.57, "with_it": 5.09}, "wavenumbers_cm-1": "128 148 161 233 297 348 424 480 552 681 696 739 750 899 1166 1228 1365 1401 1549 2184 2207 2927 2974 3048", "to_the_nearest_spectators_Å": ["H6–Cl(l) 2.64", "H4–Cl(l) 2.64", "H3–Cl(l) 2.71"], "structure_Å": "C1 0.00 0.00 2.05; H2 -0.29 0.96 2.49; H3 -0.90 -0.61 1.88; H4 0.56 -0.59 2.80; Si5 2.41 0.39 1.92; H6 3.68 1.25 1.27; H7 2.89 -0.96 2.30; H8 2.09 1.21 3.11; Si(s) 0.60 0.25 0.15; Ni(s) 2.89 1.18 -0.13; Cl(l) 6.09 0.42 1.94; Cl(l) 0.65 -3.13 2.08; Cl(l) -3.12 0.94 1.67"}}, "notes": ["SiH3CH3* is bound differently on the clean face (no bond to the slab), so the two faces' values are of unlike states.", "The two faces' tops are bound in unlike ways, so their difference includes a change of path.", "In RPBE the reactant lies above the free molecule at this structure, so barriers and rates from that state mean little there."], "doubts": ["Some of these results are doubtful; see the notes after them."], "notes_on_the_results": {"doubts": ["On a rigid slab the saddle has no imaginary mode, so its lowest one is left out of the rates."]}, "run_times": ["a search for a fragment's layers with the learned potential PET-MAD (106 atoms): 2,197 s on 16 vCPUs (AMD EPYC).", "anneals by molecular dynamics, and relaxations with a learned potential, and not DFT (98 atoms): 112 s on one shared H100.", "relaxations with a learned potential, and not DFT (98 atoms): 1 s on one shared H100.", "rev-vdW-DF2 relaxation of a slab in our DFT code, 5 runs (98 atoms): 70 to 145 s each on 16 vCPUs (AMD EPYC).", "rev-vdW-DF2 single point on a slab in our DFT code, with a search for lower electronic states, 3 runs (98 to 106 atoms): 60 to 999 s each on 16 vCPUs (AMD EPYC, Intel Xeon).", "a search for a fragment's poses with the learned potential PET-MAD (98 atoms): 425 s on 16 vCPUs (AMD EPYC).", "a search for a step's saddles with the learned potential PET-MAD, 3 runs (98 to 106 atoms): 1,407 to 5,429 s each on 16 vCPUs (AMD EPYC, Intel Xeon).", "a search for a fragment's poses among spectators with the learned potential PET-MAD (106 atoms): 641 s on 16 vCPUs (AMD EPYC).", "rev-vdW-DF2 search for a saddle and its ends in our DFT code, with the learned potential PET-MAD choosing the steps (106 atoms): 3,310 s on 16 vCPUs (Intel Xeon).", "r²SCAN+rVV10 single point on a slab in our DFT code, with a search for lower electronic states, 2 runs (98 to 106 atoms): 278 to 730 s each on 16 vCPUs (AMD EPYC, Intel Xeon).", "optB88-vdW single point on a slab in our DFT code, with a search for lower electronic states, 2 runs (98 to 106 atoms): 86 to 219 s each on 16 vCPUs (AMD EPYC, Intel Xeon).", "RPBE single point on a slab in our DFT code, with a search for lower electronic states, 2 runs (98 to 106 atoms): 53 to 153 s each on 16 vCPUs (AMD EPYC, Intel Xeon).", "rev-vdW-DF2 force constants of an adsorbate by finite differences in our DFT code, 2 runs (106 atoms): 404 to 536 s each on 16 vCPUs (AMD EPYC, Intel Xeon)."]}